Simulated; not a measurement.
{"material": "amorphous SiO₂/largely crystalline HfO₂ with an oxide layer of 75% Sr and 25% Nb", "family": "dipole layers between amorphous silica and largely crystalline hafnia", "design": {"dopant": "Nb", "codopant": "Sr", "share": 75}, "added_cations_1e14_per_cm2": {"Nb": 1.81, "Sr": 5.44}, "method": "Learned potentials made this structure. NEP89 quenched the two films, and PET-MAD relaxed them, and then, with every mass set to 25 u, melted the middle of the stack at 5000 K, held it at 3200 K for 4.5 ps, cooled it to 1400 K in 9 ps and then to 100 K, and relaxed it. r²SCAN at 500 eV (PAW, Γ point, dipole correction) then relaxed it for up to 12 steps, towards 0.12 eV/Å. Atoms tagged 0 stayed where the potentials put them, and those tagged 2 moved as one body. The undoped stacks' and crystalline oxides' values were calculated beforehand in the DFT code, with the same PAW files. A threshold shift is the vacuum step of a blank, which is the same stack with a layer of HfO₂, less this stack's.", "check_against_measurements": "This method missed its check: for six elements, differences between mean shifts were 0.32 V off, where 0.25 was allowed and predicting no change gives 0.44. That supports a large change's direction, and not its size. The other quantities are unchecked. No measured shift was compared for Nb. Measured with Sr alone, in other stacks: the most negative of five caps of unknown dose (Kirsch et al., Applied Physics Letters, 2008), whose shifts were 0.25 to 0.6 V in size (Sivasubramani et al., VLSI Symposium 2007).", "limits": "There is no silicon channel, gate metal or fixed charge, and the layer was put at the interface by hand. The potentials have no explicit long-range electrostatics. PET-MAD's energies favour large dipoles more than r²SCAN's do, so it probably exaggerates differences between layers. The slab's free faces can set its gap. The melt's height is fixed by an assumed volume for each oxide, which the added thickness mostly repeats.", "note": "This is one small glass. Its step scatters from glass to glass by 0.6 to 1.2 V, depending on the layer, so only the mean of many is a prediction. A state's shares are as the DFT code divides it among the atoms, and another division would give other shares.", "zero_of_the_shifts": "The blank only adds HfO₂ to HfO₂, which should shift nothing, yet its vacuum step lies 0.26 ± 0.05 V from that of the stack with no layer, for an unknown cause. So the zero of these shifts is unsure by about that much, and those from the blank were mostly more negative than the measured ones.", "threshold_shift_of_all_cells_V": {"mean": -0.974, "standard_error": 0.083, "cells": 128, "mean_from_the_stack_with_no_layer": -0.709}, "r2SCAN": {"vacuum_step_hafnia_less_silica_eV": -0.514, "slab_gap_eV": 3.621, "highest_filled_state_shares": {"O": 0.96, "Si": 0.0, "Hf": 0.04, "Nb": 0.0, "Sr": 0.0}, "lowest_empty_state_shares": {"O": 0.33, "Si": 0.01, "Hf": 0.03, "Nb": 0.63, "Sr": 0.0}, "threshold_shift_V": -1.163, "largest_force_left_eV_per_angstrom": 0.183, "dopants": {"Nb": {"effective_coordination_number": 5.46, "oxygen_bond_angstrom": 1.972, "share_of_its_oxygens_on_Si": 0.36, "share_of_its_oxygens_on_Hf": 0.64}, "Sr": {"effective_coordination_number": 4.47, "oxygen_bond_angstrom": 2.494, "share_of_its_oxygens_on_Si": 0.6, "share_of_its_oxygens_on_Hf": 0.45}}, "Si_O_Si_bridges": 42, "oxygens_on_one_Si": 12, "O_O_bonds": 0}, "structure_from_the_learned_potentials": {"cell_angstrom": [10.5, 10.5, 29.0], "elements": "O O O O Si O O Si Si Si O O Si O O O O Si Si O O O O O Si Si O Si O O O O O Si Si Si O Si Si Si Si O O O O O O Si O O O O O O O O O O Si Si Si O O Si O O Si O O O Si O O O Hf O O Hf O O O Hf O O Hf O Hf Hf O O O O Hf Hf Hf O O O Hf Hf O O O O O O O Hf Hf Hf Hf O O Hf Hf O O O O Hf O O Hf Hf O Hf O Hf O O O Hf O O O O O O Hf O O O O O Nb Sr O O O Sr Sr O O O Sr Sr O O O O Sr O Nb", "tags": "0100101111100111011011101001101010000000011100100110101000010000011011102121121212222122211211122112222222111111122211111211211212121212222212111111111111111111111", "positions_angstrom": [[6.782, 2.084, 7.333], [9.401, 8.208, 10.545], [2.41, 1.189, 8.13], [6.141, 0.869, 5.093], [1.623, 5.558, 12.193], [6.708, 7.78, 6.362], [6.128, 9.249, 13.386], [10.336, 2.015, 10.795], [10.389, 4.968, 9.625], [4.694, 8.462, 13.321], [4.703, 3.656, 14.038], [4.824, 8.987, 5.214], [7.979, 6.825, 6.78], [5.078, 2.778, 11.713], [4.043, 3.41, 9.514], [1.048, 5.577, 10.607], [10.348, 5.186, 8.015], [2.356, 0.555, 9.597], [8.469, 7.217, 9.765], [9.706, 1.882, 7.736], [1.233, 1.128, 10.624], [2.487, 8.407, 15.689], [8.961, 5.629, 10.108], [5.014, 4.557, 7.53], [4.736, 2.146, 10.247], [10.426, 5.354, 6.4], [1.465, 5.712, 5.948], [2.382, 9.776, 14.788], [2.061, 9.457, 9.277], [2.702, 5.34, 8.226], [10.393, 3.379, 9.933], [10.083, 3.88, 5.843], [9.888, 2.314, 12.271], [9.359, 0.531, 8.57], [7.016, 2.098, 5.72], [4.957, 0.007, 5.821], [5.346, 5.989, 5.272], [6.513, 0.741, 8.19], [1.21, 9.049, 7.854], [5.143, 7.518, 5.881], [9.977, 2.309, 6.189], [6.931, 7.134, 10.407], [8.052, 0.196, 14.164], [1.849, 7.058, 12.702], [9.336, 6.486, 5.904], [7.905, 10.429, 8.209], [3.717, 0.883, 10.384], [2.366, 6.455, 7.099], [0.948, 1.643, 5.854], [3.601, 9.668, 13.626], [6.037, 1.393, 9.619], [7.331, 5.355, 6.969], [6.386, 9.532, 15.977], [8.602, 1.874, 5.38], [3.058, 4.68, 12.131], [1.222, 7.476, 7.644], [6.362, 3.542, 5.32], [3.753, 7.246, 6.745], [2.174, 0.802, 6.534], [5.541, 6.615, 11.045], [5.979, 4.816, 6.25], [10.334, 9.829, 8.129], [5.356, 10.391, 7.419], [4.13, 4.898, 8.847], [1.809, 9.721, 6.506], [4.657, 6.062, 9.8], [4.545, 4.187, 12.555], [3.577, 0.885, 5.714], [9.304, 0.956, 10.111], [5.692, 5.314, 12.068], [7.258, 9.394, 14.579], [8.545, 7.534, 8.1], [7.691, 5.579, 22.08], [0.823, 1.444, 18.301], [2.44, 6.698, 22.377], [2.517, 0.521, 15.859], [9.518, 6.849, 20.213], [9.442, 1.446, 22.378], [2.53, 9.365, 19.7], [7.689, 8.105, 21.888], [5.933, 7.087, 20.34], [4.19, 4.114, 23.477], [4.181, 2.858, 21.894], [5.94, 8.07, 23.84], [2.439, 1.449, 22.378], [5.92, 2.226, 20.223], [5.942, 6.696, 22.372], [4.189, 9.363, 23.475], [2.442, 5.264, 23.907], [5.966, 6.852, 16.505], [9.45, 1.558, 20.108], [0.687, 8.104, 21.891], [9.566, 0.229, 18.369], [2.363, 0.102, 18.107], [4.005, 2.765, 19.75], [5.943, 5.262, 23.9], [0.688, 2.855, 21.896], [9.434, 9.374, 19.95], [5.781, 0.094, 17.63], [5.941, 1.447, 22.377], [9.441, 2.819, 23.848], [2.437, 8.071, 23.846], [5.94, 0.011, 23.903], [2.441, 0.013, 23.904], [4.189, 0.332, 22.085], [7.689, 2.854, 21.893], [4.136, 9.195, 17.564], [9.536, 5.495, 18.539], [7.828, 2.752, 19.729], [0.723, 2.939, 19.743], [4.318, 8.216, 19.714], [2.366, 4.12, 20.157], [8.012, 3.819, 17.965], [0.69, 9.36, 23.475], [7.691, 9.359, 23.473], [9.441, 0.009, 23.905], [2.421, 1.575, 20.22], [4.028, 6.821, 18.315], [6.024, 9.441, 19.366], [7.803, 2.481, 16.477], [9.307, 1.218, 16.577], [7.691, 0.33, 22.086], [2.453, 5.474, 18.647], [7.698, 8.153, 19.771], [9.439, 8.068, 23.843], [0.704, 8.208, 19.707], [4.129, 1.261, 18.211], [7.692, 4.113, 23.473], [7.507, 1.148, 18.373], [9.439, 5.262, 23.902], [4.557, 7.353, 14.464], [0.691, 4.111, 23.48], [2.425, 6.872, 20.253], [5.939, 2.822, 23.845], [0.754, 4.249, 18.133], [0.691, 0.328, 22.085], [0.692, 5.577, 22.086], [2.439, 2.822, 23.85], [9.442, 6.696, 22.373], [4.182, 8.107, 21.89], [9.454, 4.092, 20.024], [4.189, 5.581, 22.085], [5.953, 1.73, 16.226], [3.963, 4.048, 18.239], [7.738, 7.42, 16.675], [0.799, 6.716, 15.122], [8.219, 8.951, 17.748], [1.003, 9.781, 13.965], [0.732, 6.74, 18.29], [6.129, 1.582, 13.699], [10.169, 1.23, 14.381], [2.892, 5.86, 16.349], [7.735, 6.577, 18.491], [8.157, 8.051, 14.818], [8.782, 4.443, 12.795], [3.747, 3.006, 16.146], [0.542, 4.932, 13.233], [9.155, 6.17, 16.456], [8.058, 3.1, 14.642], [0.631, 9.444, 17.962], [0.818, 8.878, 11.645], [4.72, 7.787, 11.823], [4.035, 7.345, 16.387]]}, "structure_after_r2SCAN": {"cell_angstrom": [10.5, 10.5, 29.0], "elements": "O O O O Si O O Si Si Si O O Si O O O O Si Si O O O O O Si Si O Si O O O O O Si Si Si O Si Si Si Si O O O O O O Si O O O O O O O O O O Si Si Si O O Si O O Si O O O Si O O O Hf O O Hf O O O Hf O O Hf O Hf Hf O O O O Hf Hf Hf O O O Hf Hf O O O O O O O Hf Hf Hf Hf O O Hf Hf O O O O Hf O O Hf Hf O Hf O Hf O O O Hf O O O O O O Hf O O O O O Nb Sr O O O Sr Sr O O O Sr Sr O O O O Sr O Nb", "tags": "0100101111100111011011101001101010000000011100100110101000010000011011102121121212222122211211122112222222111111122211111211211212121212222212111111111111111111111", "positions_angstrom": [[6.782, 2.084, 7.333], [9.479, 8.321, 10.488], [2.41, 1.189, 8.13], [6.141, 0.869, 5.093], [1.914, 5.371, 12.15], [6.708, 7.78, 6.362], [6.903, 9.203, 12.971], [10.275, 2.06, 10.731], [10.506, 4.944, 9.627], [5.408, 8.538, 13.089], [5.444, 3.772, 13.911], [4.824, 8.987, 5.214], [7.979, 6.825, 6.78], [5.285, 2.728, 11.654], [4.062, 3.418, 9.532], [1.274, 5.346, 10.592], [10.348, 5.186, 8.015], [2.32, 0.564, 9.612], [8.611, 7.255, 9.738], [9.706, 1.882, 7.736], [1.173, 1.145, 10.628], [3.26, 8.286, 15.389], [9.19, 5.732, 10.18], [5.014, 4.557, 7.53], [4.746, 2.136, 10.25], [10.426, 5.354, 6.4], [1.465, 5.712, 5.948], [3.155, 9.747, 14.631], [2.05, 9.467, 9.28], [2.702, 5.34, 8.226], [10.425, 3.345, 9.797], [10.083, 3.88, 5.843], [9.719, 2.423, 12.156], [9.359, 0.531, 8.57], [7.016, 2.098, 5.72], [4.957, 0.007, 5.821], [5.346, 5.989, 5.272], [6.513, 0.741, 8.19], [1.21, 9.049, 7.854], [5.143, 7.518, 5.881], [9.977, 2.309, 6.189], [7.055, 7.14, 10.208], [9.118, -0.156, 13.57], [1.92, 6.906, 12.63], [9.336, 6.486, 5.904], [7.905, 10.429, 8.209], [3.67, 0.927, 10.409], [2.366, 6.455, 7.099], [0.948, 1.643, 5.854], [4.416, 9.747, 13.538], [6.022, 1.346, 9.613], [7.331, 5.355, 6.969], [7.489, 9.186, 15.539], [8.602, 1.874, 5.38], [3.437, 4.668, 12.138], [1.222, 7.476, 7.644], [6.362, 3.542, 5.32], [3.753, 7.246, 6.745], [2.174, 0.802, 6.534], [5.709, 6.62, 10.874], [5.979, 4.816, 6.25], [10.334, 9.829, 8.129], [5.356, 10.391, 7.419], [4.13, 4.898, 8.847], [1.809, 9.721, 6.506], [4.688, 6.106, 9.722], [4.962, 4.185, 12.47], [3.577, 0.885, 5.714], [9.234, 0.98, 10.099], [5.986, 5.319, 11.826], [8.175, 9.142, 14.03], [8.545, 7.534, 8.1], [8.566, 5.302, 21.694], [1.624, 1.268, 17.941], [3.314, 6.421, 21.991], [3.372, 0.393, 15.778], [10.364, 6.588, 19.814], [10.316, 1.169, 21.992], [3.442, 9.073, 19.336], [8.564, 7.828, 21.502], [6.828, 6.795, 19.951], [5.064, 3.837, 23.091], [5.056, 2.581, 21.508], [6.814, 7.794, 23.454], [3.314, 1.172, 21.992], [6.793, 2.015, 19.865], [6.816, 6.42, 21.986], [5.063, 9.086, 23.089], [3.317, 4.987, 23.521], [6.794, 6.626, 16.102], [10.311, 1.322, 19.746], [1.561, 7.827, 21.505], [10.419, -0.002, 17.994], [3.213, -0.006, 17.916], [4.896, 2.521, 19.359], [6.817, 4.986, 23.514], [1.562, 2.578, 21.51], [10.306, 9.132, 19.586], [6.702, -0.223, 17.222], [6.815, 1.17, 21.991], [10.315, 2.542, 23.462], [3.312, 7.794, 23.46], [6.814, -0.266, 23.517], [3.315, -0.264, 23.518], [5.064, 0.055, 21.698], [8.564, 2.578, 21.506], [5.11, 8.913, 17.134], [10.332, 5.262, 18.148], [8.69, 2.512, 19.396], [1.556, 2.742, 19.366], [5.224, 7.939, 19.353], [3.231, 3.851, 19.752], [8.805, 3.61, 17.658], [1.564, 9.083, 23.089], [8.565, 9.082, 23.087], [10.315, -0.268, 23.519], [3.304, 1.29, 19.774], [4.894, 6.569, 17.954], [6.902, 9.172, 19.014], [8.565, 2.224, 16.223], [10.107, 1.015, 16.185], [8.565, 0.053, 21.7], [3.31, 5.224, 18.244], [8.585, 7.923, 19.393], [10.314, 7.791, 23.457], [1.577, 7.953, 19.318], [5.111, 0.97, 17.908], [8.566, 3.836, 23.087], [8.34, 0.906, 18.043], [10.313, 4.985, 23.516], [5.402, 7.356, 14.173], [1.565, 3.834, 23.094], [3.247, 6.582, 19.854], [6.813, 2.545, 23.459], [1.568, 4.048, 17.745], [1.565, 0.051, 21.699], [1.566, 5.3, 21.7], [3.313, 2.545, 23.464], [10.316, 6.419, 21.987], [5.056, 7.83, 21.504], [10.31, 3.88, 19.651], [5.064, 5.304, 21.699], [6.83, 1.318, 15.788], [4.809, 3.782, 17.833], [8.498, 7.292, 16.24], [1.584, 6.53, 15.09], [9.082, 8.78, 17.384], [1.794, 9.964, 13.823], [1.533, 6.536, 17.842], [7.455, 1.603, 12.95], [10.997, 1.517, 14.041], [3.684, 5.709, 16.018], [8.595, 6.42, 18.03], [8.938, 7.686, 14.188], [9.176, 5.029, 13.333], [4.716, 2.623, 15.783], [1.03, 4.561, 13.244], [9.85, 5.939, 15.94], [8.774, 3.036, 14.5], [1.526, 9.265, 17.661], [0.756, 8.85, 11.881], [5.024, 7.867, 11.653], [4.835, 7.189, 16.038]]}, "run_times": ["melt and quench of 2 cells with the learned potential PET-MAD, 64 runs (163 atoms): 3,030 to 8,620 s each on 4 vCPUs (AMD EPYC, Intel Xeon).", "r²SCAN relaxation, 128 runs (163 atoms): 146 to 1,236 s each on 16 vCPUs (AMD EPYC, Intel Xeon).", "HSE06 single point, 4 runs (163 atoms): 432 to 804 s each on 16 vCPUs (AMD EPYC)."]}